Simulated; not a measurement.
{"formula": "NiGa2S4", "space_group": "P-3m1", "property": "band gap and magnetic moments under pressure", "method": {"name": "r²SCAN+rVV10, from cells of slightly less and more volume with the shape and atoms relaxed, at 0 K", "program": "dft", "known_error": "In our tests of r²SCAN on nine mostly stiff crystals without moments, the gap's dE/d ln V was on average 1.0 eV from the measured one and its dE/dP 7 meV per GPa, though a soft crystal's error per GPa can be many times that, and those tests say nothing of a magnet's slopes."}, "notes": ["Its molecules, chains or layers are only weakly bound to one another, so the modulus, and any slope per GPa, is rough.", "The remaining notes are on the crystal's structure and ground state.", "Without a U, the gap in r²SCAN+rVV10 of a compound with moments on an open d shell can be several times too narrow.", "r²SCAN+rVV10 can choose the wrong magnetic order, or give one to a crystal that really has none."], "caution": "The crystal's structure or ground state is in some doubt; see the notes after the results.", "structure": {"cell": {"a": 3.612, "c": 12.022}, "sites": [["Ni", "1a", 0, 0, 0], ["Ga", "2d", "1/3", "2/3", 0.2818], ["S", "2d", "1/3", "2/3", 0.0991], ["S", "2d", "1/3", "2/3", 0.6327]], "relaxed_in": "r²SCAN+rVV10", "starting_structure": "a calculated one from the Materials Project"}, "values": {"gap_slope_with_pressure_meV_per_GPa": -34.5, "gap_slope_with_log_volume_eV": 1.41, "least_direct_gap_slope_with_log_volume_eV": 1.41, "log_moment_slope_with_log_volume": 0.06, "hydrostatic_bulk_modulus_GPa": 40.8}, "ground_state": {"method": "r²SCAN+rVV10", "program": "dft", "energy_above_hull_meV_per_atom": 0, "band_gap_eV": 1.13, "magnetic_order": "antiferromagnetic"}, "notes_on_the_results": {"notes": ["With 2% less and more volume (steps of 0.02 in ln V), and the shape and atoms relaxed, in the same magnetic order, the pressure changes by +0.94 and −0.69 GPa, which is a bulk modulus of 40.8 GPa. Each 1% of volume changes a by 0.18% and c by 0.64%.", "The r²SCAN+rVV10 gap changes by −28 meV when squeezed and by +28 meV when stretched, so dE/d ln V is 1.41 eV and dE/dP is −34.5 meV per GPa.", "The gap stays direct, so the least direct gap has nearly the same slope.", "The integral of the spin density's size, which is 0.28 μB per atom, changes by −0.13% when squeezed and by +0.11% when stretched, so d ln m/d ln V is 0.06.", "The remaining notes are on the crystal's structure and ground state.", "Learned potentials relaxed some other structures of this formula and put them higher, and DFT didn't calculate them, so one may still be lower.", "In rougher runs, whose k-points may differ, another magnetic order has nearly the lowest one's energy, and a gap in r²SCAN+rVV10 that is about 0.4 eV wider.", "In its magnetic order, a distortion shifts atoms by up to 0.02 Å, which is averaged out in the structure that is given."]}, "run_times": {"this_property": ["r²SCAN+rVV10 relaxation in a fixed cell, 9 runs (28 atoms, 84 k-points, spin-polarised): from 36 s (1 step) to 81 s (5 steps) on 16 vCPUs, summing to 7.7 min.", "r²SCAN+rVV10 single point with band energies, 3 runs (28 atoms, 84 k-points, spin-polarised): from 24 s (bands at 16 k-points) to 33 s (bands at 32 k-points) on 16 vCPUs (AMD EPYC), summing to 89 s.", "Together these used 2.4 vCPU-hours."]}}